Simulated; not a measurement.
{"title": "On ZnF₂(110) with one added ZnF₂ unit, one Zn atom takes 1 PMe₃", "sort": "ligand addition", "process": "A model of a step in thermal atomic layer etching. Materials and reagents are varied systematically, so this pair needn't be a known or workable etch.", "surface": "ZnF₂(110) with one added ZnF₂ unit. The reacting atom is the added Zn. It starts with 5 F as neighbours, of which no F is terminal.", "notation": "Each energy is that of its equation's right side less the left, so it's negative where energy is released. What isn't in square brackets is a gas. PMe₃ is trimethylphosphine.", "series": [{"series": "On fluorides and fluorinated surfaces, a metal atom takes 1 PMe₃", "what_changes": "the surface", "here": "ZnF₂(110) with one added ZnF₂ unit"}, {"series": "On ZnF₂(110) with one added ZnF₂ unit, one Zn atom takes 1 of a neutral base", "what_changes": "the ligand", "here": "PMe₃"}, {"series": "On ZnF₂(110) with one added ZnF₂ unit, one Zn atom takes one PMe₃ after another", "what_changes": "their number", "here": 1}], "method": {"slab": "The slab was cut from the crystal, at r²SCAN+rVV10's lattice, as a stoichiometric and nonpolar one whose ending the learned potential PET-MAD chose. Both its sides were relaxed in r²SCAN+rVV10 before its lowest atoms were held. One formula unit was then put on top, in the lowest place that the potential found, as a model of a rough surface. For this record DFT relaxed all but the 40 held atoms of the slab's 147 (Zn₄₉F₉₈), in a periodic cell of 13.24 by 14.13 Å at 62° (1.65 nm²) that is 30 Å high.", "dft": "Plane-wave PAW DFT in our DFT code, with a cutoff of 570 eV (around which the plane waves fade out), the Γ point alone, Gaussian smearing of 0.02 eV and a dipole correction. Each gas is one molecule in a box, at the same cutoff. Structures were converged on r²SCAN+rVV10's own forces, to 0.03 eV/Å unless a doubt says otherwise, by our optimiser, in which a learned potential only chooses the next point. Each energy is then a single point with a search for lower electronic states, magnetic ones included. The values in HSE06-D3(BJ), rev-vdW-DF2, RPBE and ωB97M-V are such single points on r²SCAN+rVV10's structures, and not those methods' own minima or saddles. RPBE has no dispersion term, so can put a state that dispersion binds, as it does a large adsorbed molecule, far too high. VASP 6.6.1 repeated r²SCAN+rVV10's single points, with its own PAW datasets and a cutoff of 600 eV.", "search": "Each changed surface was searched with the potential PET-MAD-S 1.6, learned from r²SCAN without spin, with D3(BJ) added, in 144 to 480 relaxations from random starts, short hot dynamics, ligands placed anew and hops of anions. Only forms in which every ligand is whole and bonded to the reacting atom, and no other metal atom has moved by over 1.6 Å, were counted. Those counts include a deeper search, from new starts and with more moves of anions, for the surface without its Zn atom and 2 F. The vacancy was also searched without the limit on moves, which gained 0.1 eV at most. Molecules' shapes and spins were searched with the learned potential OrbMol-v2. DFT relaxed the lowest one or few of each, and its own lowest is given. A lower form may exist.", "crystal": "The bulk crystal is ZnF₂ in the space group P4_2/mnm, relaxed in r²SCAN+rVV10, with a 5×5×7 mesh of k-points."}, "known_errors": ["This sort of step hasn't been checked against measurements on surfaces.", "A search with twice the effort and another seed led DFT to a form of one of the changed surfaces over 0.1 eV lower in 11 of 46 repeated cases (by up to 1.33 eV). Those repeats were made without any deeper search. On halides, slabs with 1.5 to 2.1 times the atoms changed 12 cases' energies by 0.076 eV on average (2.1% of their mean size), and by at most 0.22. VASP, on the same structures and where it found the same total moments, changed 26 cases' energies by 0.035 eV on average (1.3% of their mean size), and by at most 0.18. A finer k-mesh changed 24 cases' energies by 0.007 eV on average (0.2% of their mean size), and by at most 0.08.", "With two or more ligands on the atom, one search alone can miss a far lower form. ", "Molecules and crystals passed our check of the changes between like cases, against measured or tabulated enthalpies, which include the vibrations that these energies lack. r²SCAN+rVV10's mean errors, with their shares of the enthalpies' mean size, were 0.17 eV (5%) for 19 sublimations of halides, 0.10 eV (9%) for 13 gaseous dimers and adducts, 0.31 eV (33%) for 9 gas reactions that each exchange two to four F for Cl (half of it from InF₃ alone) and 0.33 eV (35%) for 4 reactions that form gaseous acetylacetonates. In the first two groups its values mostly lie above the enthalpies. On r²SCAN+rVV10's structures the four shares were 4, 8, 50 and 52% in HSE06-D3(BJ); 11, 10, 39 and 46% in rev-vdW-DF2; 43, 42, 41 and 53% in RPBE; 4, 5, 35 and 24% in ωB97M-V.", "Energies are electronic ones, extrapolated to no smearing, with no zero-point, thermal or entropy terms and no spin–orbit coupling. They hold for this slab and coverage, and the slab's size wasn't varied for this case.", "These are differences between minima. No barrier was calculated, nor any decomposition of the ligands, and each gas is the one written molecule, though some would condense or form larger ones."], "values": [{"quantity": "energy to take up the last ligand", "definition": "[the starting surface] + PMe₃ → [the surface with 1 PMe₃ on its Zn atom]", "eV": {"r²SCAN+rVV10": -2.0, "HSE06-D3(BJ)": -1.98, "rev-vdW-DF2": -1.9, "RPBE": -1.39, "ωB97M-V": -1.88, "r²SCAN+rVV10 in VASP": -2.02}, "agreement": "The 4 methods with dispersion agree on the sign, and span 0.12 eV, or 6% of r²SCAN+rVV10's value. RPBE, without dispersion, has the same sign as r²SCAN+rVV10."}, {"quantity": "energy for the atom to leave with its ligands", "definition": "[the surface with 1 PMe₃ on its Zn atom] → [the surface without its Zn atom and 2 F] + ZnF₂(PMe₃)", "eV": {"r²SCAN+rVV10": 3.43, "HSE06-D3(BJ)": 3.07, "rev-vdW-DF2": 2.75, "RPBE": 1.4, "ωB97M-V": 3.29, "r²SCAN+rVV10 in VASP": 3.45}, "agreement": "The 4 methods with dispersion agree on the sign, and span 0.68 eV, or 20% of r²SCAN+rVV10's value. RPBE, without dispersion, has the same sign as r²SCAN+rVV10."}, {"quantity": "energy for the atom to leave as its plain halide", "definition": "[the starting surface] → [the surface without its Zn atom and 2 F] + ZnF₂", "eV": {"r²SCAN+rVV10": 2.56, "HSE06-D3(BJ)": 2.16, "rev-vdW-DF2": 1.79, "RPBE": 0.72, "ωB97M-V": 2.41, "r²SCAN+rVV10 in VASP": 2.56}, "agreement": "The 4 methods with dispersion agree on the sign, and span 0.77 eV, or 30% of r²SCAN+rVV10's value. RPBE, without dispersion, has the same sign as r²SCAN+rVV10."}, {"quantity": "energy of the whole removal from this site", "definition": "[the starting surface] + PMe₃ → [the surface without its Zn atom and 2 F] + ZnF₂(PMe₃)", "eV": {"r²SCAN+rVV10": 1.43, "HSE06-D3(BJ)": 1.09, "rev-vdW-DF2": 0.85, "RPBE": 0.01, "ωB97M-V": 1.41, "r²SCAN+rVV10 in VASP": 1.43}, "agreement": "The 4 methods with dispersion agree on the sign, and span 0.58 eV, or 41% of r²SCAN+rVV10's value."}, {"quantity": "energy of the whole removal from the bulk crystal", "definition": "[one Zn atom's share of the bulk crystal] + PMe₃ → ZnF₂(PMe₃)", "eV": {"r²SCAN+rVV10": 1.72, "HSE06-D3(BJ)": 1.51, "rev-vdW-DF2": 1.23, "RPBE": 0.56, "ωB97M-V": 1.73}, "agreement": "The 4 methods with dispersion agree on the sign, and span 0.50 eV, or 29% of r²SCAN+rVV10's value. RPBE, without dispersion, has the same sign as r²SCAN+rVV10."}], "notes": ["In the search for the surface with 1 PMe₃ on its Zn atom, the learned potential met a form 0.35 eV below its own lowest, in which a ligand was no longer bonded to the reacting atom, and which DFT didn't calculate. That form was passed over, so the state may be metastable."], "states": {"about": "All of these are r²SCAN+rVV10's, unless a key names another method. An atom's number is its place in the cell, and a bonded neighbour is any atom within about 1.3 times the sum of the covalent radii. A slab's gap and edges are those of the whole thin slab at its k-points, surface states and underside included, so they aren't the material's own. Where a molecule has no bound empty level, its LUMO is a state of its box. The dipole is the whole cell's, and is positive where its positive end is on top. Numbers differ from state to state. Positions are those of the reacting atom, its ligands and their bonded neighbours, or of the atoms around a vacancy, with the vacuum along +z.", "each": [{"state": "the starting surface", "formula": "Zn₄₉F₉₈", "bonded_neighbours_Å": {"Zn145": "F146 1.90, F147 1.90, F131 2.05, F130 2.05, F100 2.15"}, "bonds_that_tie_it_to_the_surface_Å": {"Zn145": [1.9, 1.9, 2.05, 2.05, 2.15]}, "bader_charges_e": {"Zn145": 1.5}, "gap_eV": {"r²SCAN+rVV10": 3.8, "HSE06-D3(BJ)": 5.57}, "band_edges_from_the_vacuum_eV": {"r²SCAN+rVV10": {"highest_filled": -8.2, "lowest_empty": -4.39}, "HSE06-D3(BJ)": {"highest_filled": -9.48, "lowest_empty": -3.92}}, "dipole_e_Å": 0.12, "positions_Å": "F100 11.35 7.80 13.61; F130 13.14 6.45 15.10; F131 13.14 9.15 15.11; Zn145 11.72 7.80 15.73; F146 10.47 6.38 15.80; F147 10.47 9.23 15.80"}, {"state": "the surface with 1 PMe₃ on its Zn atom", "formula": "Zn₄₉PC₃H₉F₉₈", "other_starts_relaxed_by_dft_lie_higher_by_eV": [0.0, 0.0, 0.08], "bonded_neighbours_Å": {"Zn145": "F146 1.90, F147 1.95, F130 2.21, P148 2.29"}, "bonds_that_tie_it_to_the_surface_Å": {"Zn145": [1.9, 1.95, 2.21]}, "ligands'_bonds_to_metal_atoms_Å": ["PMe₃: P148–Zn145 2.29"], "rise_from_its_starting_place_Å": 0.38, "bader_charges_e": {"Zn145": 1.27, "P148": 1.82, "sum over the ligands": 0.37}, "gap_eV": {"r²SCAN+rVV10": 3.72, "HSE06-D3(BJ)": 4.91}, "band_edges_from_the_vacuum_eV": {"r²SCAN+rVV10": {"highest_filled": -6.87, "lowest_empty": -3.15}, "HSE06-D3(BJ)": {"highest_filled": -7.6, "lowest_empty": -2.69}}, "dipole_e_Å": 1.25, "positions_Å": "F130 13.12 6.40 15.12; Zn145 11.64 7.71 16.11; F146 10.38 6.32 15.82; F147 10.42 9.19 15.82; P148 12.96 8.31 17.88; C149 14.71 7.94 17.56; C150 12.86 10.10 18.14; C151 12.62 7.56 19.50; H152 15.34 8.31 18.36; H153 14.98 8.42 16.62; H154 14.83 6.86 17.45; H155 13.53 10.41 18.94; H156 11.83 10.36 18.39; H157 13.12 10.61 17.21; H158 11.59 7.79 19.79; H159 12.73 6.48 19.44; H160 13.30 7.95 20.25"}, {"state": "PMe₃", "formula": "PC₃H₉", "bader_charges_e": {"P1": 1.6}}, {"state": "the surface without its Zn atom and 2 F", "formula": "Zn₄₈F₉₆", "bonded_neighbours_Å": {"F100": "Zn43 2.00, Zn44 2.00, Zn24 2.08", "F130": "Zn24 1.93, Zn22 1.93", "F131": "Zn24 1.93, Zn26 1.93", "Zn43": "F87 1.96, F100 2.00, F97 2.00, F120 2.00, F123 2.00", "Zn44": "F91 1.96, F103 2.00, F100 2.00, F123 2.00, F126 2.00"}, "gap_eV": {"r²SCAN+rVV10": 3.8, "HSE06-D3(BJ)": 5.56}, "dipole_e_Å": -0.01, "positions_Å": "Zn43 9.97 6.24 13.81; Zn44 9.97 9.36 13.81; F100 11.21 7.80 13.89; F130 13.21 6.24 15.13; F131 13.22 9.36 15.13"}, {"state": "ZnF₂(PMe₃)", "formula": "ZnPC₃H₉F₂", "bonded_neighbours_Å": {"Zn1": "F2 1.77, F3 1.82, P4 2.34"}, "bader_charges_e": {"Zn1": 1.21, "F2": -0.74, "F3": -0.76, "P4": 1.77}, "homo_lumo_gap_eV": {"r²SCAN+rVV10": 5.36, "HSE06-D3(BJ)": 6.36}, "positions_Å": "Zn1 7.03 10.48 8.74; F2 6.41 11.60 7.52; F3 6.83 10.23 10.53; P4 8.50 8.66 8.56; C5 7.66 7.22 9.26; C6 9.29 8.06 7.04; C7 9.87 8.97 9.72; H8 6.86 6.89 8.59; H9 8.35 6.40 9.43; H10 7.21 7.52 10.21; H11 9.89 8.86 6.60; H12 8.52 7.78 6.32; H13 9.93 7.20 7.24; H14 10.47 8.06 9.86; H15 10.50 9.77 9.34; H16 9.43 9.28 10.67"}, {"state": "ZnF₂", "formula": "ZnF₂", "bonded_neighbours_Å": {"Zn1": "F3 1.71, F2 1.71"}, "bader_charges_e": {"Zn1": 1.36, "F3": -0.68}}]}, "run_times": ["r²SCAN+rVV10 relaxation in our DFT code, with the learned potential PET-MAD choosing the steps, 7 runs (144 to 160 atoms): 62 to 272 s each on 16 vCPUs (AMD EPYC, Intel Xeon).", "r²SCAN+rVV10 single point in our DFT code, with a search for lower electronic states, 7 runs (144 to 160 atoms): 62 to 249 s each on 16 vCPUs (AMD EPYC, Intel Xeon).", "search for low forms with the learned potential PET-MAD and D3(BJ), 6 runs (144 to 160 atoms): 1,301 to 5,389 s each on 16 vCPUs (AMD EPYC, Intel Xeon).", "rev-vdW-DF2 single point in our DFT code, with a search for lower electronic states, 4 runs (144 to 160 atoms): 82 to 203 s each on 16 vCPUs (Intel Xeon).", "RPBE single point in our DFT code, with a search for lower electronic states, 4 runs (144 to 160 atoms): 43 to 118 s each on 16 vCPUs (AMD EPYC, Intel Xeon).", "HSE06-D3(BJ) single point in our DFT code, with a search for lower electronic states, 3 runs (144 to 147 atoms): 328 to 779 s each on 16 vCPUs (AMD EPYC, Intel Xeon).", "ωB97M-V single point in our DFT code, with a search for lower electronic states, 3 runs (144 to 147 atoms): 1,286 to 1,938 s each on 16 vCPUs (AMD EPYC, Intel Xeon).", "HSE06-D3(BJ) single point in our DFT code, with a search for lower electronic states (160 atoms): 21 s on one H100.", "ωB97M-V single point in our DFT code, with a search for lower electronic states (160 atoms): 60 s on one H100.", "search for a molecule's low forms with the learned potential OrbMol-v2, 3 runs (3 to 16 atoms): 10 to 34 s each on 8 vCPUs (AMD EPYC).", "r²SCAN+rVV10 relaxation of a molecule in our DFT code, with the learned potential OrbMol-v2 choosing the steps, 3 runs (3 to 16 atoms): 16 to 58 s each on 16 vCPUs (AMD EPYC).", "r²SCAN+rVV10 single point of a molecule in our DFT code, with a search for lower electronic states, 3 runs (3 to 16 atoms): 30 to 88 s each on 8 vCPUs (AMD EPYC).", "rev-vdW-DF2 single point of a molecule in our DFT code, with a search for lower electronic states, 3 runs (3 to 16 atoms): 16 to 59 s each on 8 vCPUs (AMD EPYC).", "RPBE single point of a molecule in our DFT code, with a search for lower electronic states, 3 runs (3 to 16 atoms): 10 to 34 s each on 8 vCPUs (AMD EPYC).", "HSE06-D3(BJ) single point of a molecule in our DFT code, with a search for lower electronic states, 2 runs (3 to 13 atoms): 22 to 32 s each on 8 vCPUs (AMD EPYC).", "ωB97M-V single point of a molecule in our DFT code, with a search for lower electronic states, 2 runs (3 to 13 atoms): 60 to 83 s each on 8 vCPUs (AMD EPYC).", "HSE06-D3(BJ) single point of a molecule in our DFT code, with a search for lower electronic states (16 atoms): 20 s on one H200.", "ωB97M-V single point of a molecule in our DFT code, with a search for lower electronic states (16 atoms): 24 s on one H200.", "r²SCAN+rVV10 single point of the bulk crystal in our DFT code, with a search for lower electronic states (6 atoms): 3 s on 16 vCPUs (AMD EPYC).", "rev-vdW-DF2 single point of the bulk crystal in our DFT code, with a search for lower electronic states (6 atoms): 4 s on 16 vCPUs (AMD EPYC).", "RPBE single point of the bulk crystal in our DFT code, with a search for lower electronic states (6 atoms): 3 s on 16 vCPUs (AMD EPYC).", "HSE06-D3(BJ) single point of the bulk crystal in our DFT code, with a search for lower electronic states (6 atoms): 47 s on 16 vCPUs (AMD EPYC).", "ωB97M-V single point of the bulk crystal in our DFT code, with a search for lower electronic states (6 atoms): 15 s on one H200."]}